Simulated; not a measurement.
{"formula": "YPdSn", "space_group": "Pnma", "property": "optical response and colour of a metal", "method": {"name": "r²SCAN", "program": "dft", "known_error": "In our tests on 21 metals, its reflectance near 633 nm missed the measured one by 4 percentage points in the median, but by 19 to 28 in copper, TiN and AuAl₂, and in an earlier test by 38 in VN."}, "notes": ["The spectrum is that of independent particles, without local fields or spin–orbit coupling. The free electrons' damping isn't calculated, but taken as 0.1 eV. The transitions between bands are smeared by 0.1 eV, and their lifetimes, which would smooth peaks and dips, are left out.", "A reflectance is a flat surface's at normal incidence, and the colour is that of its mirror reflection in daylight. They and ε are means over polarisations. The film is free-standing and has that mean ε, and the sunlight is AM1.5G. The sphere is far smaller than the wavelength, and a value for a range is a mean over photon energy.", "The lowest plasmon is taken as the first energy at which ε₁ rises through zero with an ε₂ under 2, or under 5 if that zero is sharp. The strongest peak of energy loss can lie far higher. Over 8 eV ε₁ often grazes zero, so the plasmon can be many eV wide, and another zero could have counted. Its energy hasn't been tested against measurement."], "structure": {"cell": {"a": 7.228, "b": 4.617, "c": 7.933}, "sites": [["Y", "4c", 0.0087, 0.25, 0.2071], ["Pd", "4c", 0.2985, 0.25, 0.9167], ["Sn", "4c", 0.1959, 0.25, 0.5883]], "relaxed_in": "r²SCAN", "starting_structure": "a calculated one from the Materials Project"}, "values": {"unscreened_plasma_energy_of_free_electrons_eV": 3.83, "least_unscreened_plasma_energy_over_polarisations_eV": 3.53, "polarisation_of_plasmon_and_onset": "along b", "lowest_plasmon_eV": 13.54, "interband_onset_eV": null, "reflectance_percent": {"450 nm": 38, "550 nm": 43, "633 nm": 49, "650 nm": 50}, "permittivity_at_633_nm": {"ε1": 0.86, "ε2": 14}, "interband_ε2": {"0.5 eV": 31, "0.75 eV": 17, "1 eV": 17, "1.25 eV": 19, "1.5 eV": 16, "2 eV": 13, "3 eV": 10, "5 eV": 7.8}, "colour_CIELAB": {"L*": 72, "a*": 4, "b*": 6, "C*": 7}, "sunlight_absorbed_by_an_opaque_piece_percent": 50, "daylight_through_a_10_nm_film_percent": 36, "width_of_hyperbolic_range_eV": 0.0, "absorption_of_a_small_sphere_in_water_um2_per_um3": {"400 to 700 nm": 18, "700 to 1350 nm": 7.7}, "mean_interband_ε2_from_800_to_2500_nm": 18}, "ground_state": {"method": "r²SCAN", "program": "dft", "energy_above_hull_meV_per_atom": 0, "magnetic_order": "none"}, "notes_on_the_results": {"notes": ["The free electrons' plasma energy is 3.83 eV (3.6 along a, 4.3 along b and 3.5 along c). The plasmon is given for light polarised along b, where the crystal conducts best. That polarisation's ε₁ first rises through zero at 1.30 eV, but with an ε₂ of 11 that is too damped to count as a plasmon. The lowest zero that is sharp, or has little loss, is the plasmon at 13.54 eV.", "For light polarised along b, the ε₂ of the transitions between bands is already over 1 at 0.3 eV, the lowest energy that is looked at, so no onset is given. A clear window, in which it stays under 1 just above the plasmon, is looked for only where the plasmon lies under 5 eV.", "At 633 nm, by axis, ε is −6.5 + 12i along a, 2.0 + 12i along b and 7.1 + 16i along c. Depending on the polarisation, it reflects 59% along a, 42% along b and 46% along c, a contrast of 17 points.", "The absorption of a small sphere of it in water has no strong, clear peak between 0.5 and 5 eV, but rises to 63 μm² per μm³ by 5 eV. The sphere's plasmon needs ε₁ near −3.5 and a small ε₂.", "From 0.74 eV to 2.37 eV, ε₁ is negative for one polarisation and positive for another, and that is the widest of several such stretches. But to count as hyperbolic it has to be larger in size than ε₂ in both, and no such range is 0.05 eV wide. Within that stretch it comes nearest at 0.96 eV, where ε is 16 + 22i along a, −12 + 14i along b and −6.8 + 17i along c."]}, "run_times": {"this_property": ["r²SCAN single point with independent-particle optics (12 atoms, 224 k-points, 115 empty bands): 43 min on 4 vCPUs (AMD EPYC)."]}}